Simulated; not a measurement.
{"material": "monolayer α-In₂Se₃ (octahedral In down) on Mo(110)", "family": "contacts to monolayer semiconductors", "design": {"channel": "octa-down-In2Se3", "contact": "Mo", "face": null}, "system": "monolayer α-In₂Se₃ (octahedral In down) on Mo(110)", "channel": "α-In₂Se₃ (octahedral In down)", "contact": "Mo", "contact_structure": "bcc", "contact_face": "(110)", "method": "One unstrained sheet on a slab of the contact, relaxed in r²SCAN+rVV10 by our DFT code, with 0.1 eV of Gaussian smearing, from a structure that the learned potential PET-MAD had chosen and relaxed. The free sheet's HSE06 band edges, with spin–orbit shifts from r²SCAN in VASP, are placed by the electrostatic potential at the sheet's innermost atoms. The values are the cells' weighted mean.", "check_against_measurements": {"summary": "Against published spectra of 18 monolayers on clean conductors (such as those of Bruix et al.), hole barriers were 0.20 eV off (root mean square, and 0.64 at worst), and the change from one channel to another 0.13 eV off, while three monolayer transistors' electron barriers (Xing et al. and Liu et al.) were 0.16 to 0.63 eV under the calculated ones. The change from one contact to another is much less sure: in those spectra it was 0.23 eV off, no better than predicting no change (0.20), and in devices, mostly of thicker flakes that were calculated as one sheet, it was 0.34 eV off against 0.42, a gain that rests on one laboratory's series, with only 5 of 14 large calculated changes measured at half their size or more. One more measured contact gave no result, as its relaxation didn't settle. A later comparison, with one spectrum each of MoSSe, WSSe, PtTe₂, phosphorene, arsenene and PbI₂ (such as that of Sakano et al.), was worse: their hole barriers were 0.38 eV off (0.73 for phosphorene), and a change of channel 0.41 eV, against 0.73 for predicting none. Beyond those, only the dichalcogenides of Mo and W, PtSe₂, InSe and GaSe were compared. The other properties, the metallic compounds and most of the other contacts weren't.", "properties": {"electron barrier": {"bar": "missed, with an error of 0.23 eV in a change of contact in spectra, against 0.20 for predicting no change, though it met the bar in devices and, over all the spectra, for a change of channel", "least_change_taken_as_resolved": "0.45 eV"}, "hole barrier": {"bar": "missed, with an error of 0.23 eV in a change of contact in spectra, against 0.20 for predicting no change, though it met the bar in devices and, over all the spectra, for a change of channel", "least_change_taken_as_resolved": "0.45 eV"}}, "failed": {"a barrier's change between two contacts, against spectra": "an error in a change of 0.23 eV, against a bar of 0.40 and 0.20 for predicting no change, though it beat that against devices"}}, "limits": "This is an ideal, clean and static contact to an undoped sheet, unlike a metal that is evaporated straight onto one. The free sheet's edges are moved rigidly, which leaves out the contact's screening of the gap and the mixing of their states. Barriers read from transistors can be far lower. Only pure Fe, Co and Ni have spin, and no charge density wave is looked for. The sheet can shift one thin slab's work function by up to about 0.3 eV.", "notes": ["a spacing that is marked as unreliable counted the atoms within 0.9 Å of the sheet's lowest, and the one beside it is of its whole lowest plane", "its edges are moved with the potential at its middle, so once carriers enter a band that lies on one side, the barriers can be off by about 0.3 eV"], "caution": "Some of these results are doubtful; see the notes after them.", "definitions": "The electron barrier is the sheet's conduction edge less the Fermi level, and the hole barrier the Fermi level less its valence edge. The spacing is between the two facing planes of atoms. The work of separation parts the two without letting either relax.", "free_sheet": {"structure": "α", "lattice_A": [4.028, 4.028], "ionisation_energy_eV": 6.893, "electron_affinity_eV": 5.355}, "values": {"electron_barrier_eV": 0.168, "hole_barrier_eV": 1.37, "work_function_of_slab_underside_eV": 4.674, "vacuum_level_change_on_adding_sheet_eV": -0.285, "rigid_work_of_separation_J_per_m2": 5.022, "spacing_between_outer_planes_A": 1.957}, "cells": [{"contact_thickness": "4 planes", "contact_strains": [0.0303, -0.0243], "area_A2": 56.2, "weight": 0.5, "values": {"electron_barrier_eV": 0.183, "hole_barrier_eV": 1.355, "work_function_of_slab_underside_eV": 4.664, "vacuum_level_change_on_adding_sheet_eV": -0.263, "rigid_work_of_separation_J_per_m2": 5.058, "spacing_between_outer_planes_A": 1.955}, "largest_force_eV_per_A": 0.035, "structure_from_learned_potential": {"cell_A": [[0.0, 6.976, 0.0], [-8.056, 0.0, 0.0], [0.0, 0.0, 30.508]], "symbols": ["Se", "In", "Se", "In", "Se", "Se", "In", "Se", "In", "Se", "Se", "In", "Se", "In", "Se", "Se", "In", "Se", "In", "Se", "Mo", "Mo", "Mo", "Mo", "Mo", "Mo", "Mo", "Mo", "Mo", "Mo", "Mo", "Mo", "Mo", "Mo", "Mo", "Mo", "Mo", "Mo", "Mo", "Mo", "Mo", "Mo", "Mo", "Mo", "Mo", "Mo", "Mo", "Mo", "Mo", "Mo", "Mo", "Mo"], "positions_A": [[-3.541, -0.072, 23.372], [-3.745, 2.224, 22.092], [-3.964, 1.987, 19.531], [-1.839, 0.777, 18.173], [-3.467, 0.561, 15.57], [-5.708, 3.27, 23.508], [-5.664, 5.705, 22.478], [-6.034, 5.263, 20.046], [-4.035, 4.608, 18.066], [-5.724, 3.585, 15.495], [0.26, -0.092, 23.449], [0.349, 2.192, 22.135], [0.128, 2.193, 19.588], [1.943, 0.52, 18.719], [-0.316, 1.507, 15.59], [-1.704, 3.417, 23.242], [-1.617, 5.736, 21.956], [-1.618, 5.368, 19.465], [1.779, 6.644, 16.008], [-2.381, 4.06, 15.415], [0.006, -0.03, 13.552], [-0.936, 4.412, 13.445], [-2.073, 1.833, 13.792], [-3.012, 6.045, 13.576], [-4.091, 3.529, 13.563], [-5.017, 0.877, 13.536], [-6.081, 5.282, 13.548], [-7.093, 2.606, 13.62], [-6.545, 0.436, 11.37], [-7.552, 4.796, 11.37], [-0.503, 2.18, 11.37], [-1.51, 6.54, 11.37], [-2.517, 3.924, 11.37], [-3.524, 1.308, 11.37], [-4.531, 5.668, 11.37], [-5.538, 3.052, 11.37], [-5.035, 0.872, 9.121], [-6.042, 5.232, 9.121], [-7.049, 2.616, 9.121], [0.0, 0.0, 9.121], [-1.007, 4.36, 9.121], [-2.014, 1.744, 9.121], [-3.021, 6.104, 9.121], [-4.028, 3.488, 9.121], [-3.524, 1.308, 7.0], [-4.531, 5.668, 7.0], [-5.538, 3.052, 7.0], [-6.545, 0.436, 7.0], [-7.552, 4.796, 7.0], [-0.503, 2.18, 7.0], [-1.51, 6.54, 7.0], [-2.517, 3.924, 7.0]]}, "structure_after_dft": {"cell_A": [[0.0, 6.976, 0.0], [-8.056, 0.0, 0.0], [0.0, 0.0, 30.508]], "symbols": ["Se", "In", "Se", "In", "Se", "Se", "In", "Se", "In", "Se", "Se", "In", "Se", "In", "Se", "Se", "In", "Se", "In", "Se", "Mo", "Mo", "Mo", "Mo", "Mo", "Mo", "Mo", "Mo", "Mo", "Mo", "Mo", "Mo", "Mo", "Mo", "Mo", "Mo", "Mo", "Mo", "Mo", "Mo", "Mo", "Mo", "Mo", "Mo", "Mo", "Mo", "Mo", "Mo", "Mo", "Mo", "Mo", "Mo"], "positions_A": [[-3.924, -1.579, 23.428], [-3.927, 0.782, 22.285], [-3.79, 0.841, 19.736], [-1.707, -0.386, 18.095], [-3.59, 1.193, 15.463], [-5.946, 1.995, 23.436], [-5.946, 4.299, 22.148], [-6.026, 4.225, 19.627], [-3.775, 3.259, 18.182], [-5.837, 3.758, 15.543], [0.104, -1.533, 23.432], [0.102, 0.773, 22.217], [0.126, 1.125, 19.725], [2.085, -0.288, 18.735], [-0.347, 1.622, 15.512], [-1.899, 1.978, 23.428], [-1.912, 4.295, 22.127], [-1.655, 4.251, 19.652], [1.724, 6.628, 15.954], [-2.519, 4.647, 15.515], [0.04, -0.032, 13.522], [-1.04, 4.39, 13.507], [-1.96, 1.692, 13.538], [-3.04, 6.166, 13.551], [-4.022, 3.431, 13.737], [-5.045, 0.833, 13.471], [-6.081, 5.247, 13.504], [-7.046, 2.632, 13.596], [-6.545, 0.436, 11.347], [-7.552, 4.796, 11.347], [-0.503, 2.18, 11.347], [-1.51, 6.54, 11.347], [-2.517, 3.924, 11.347], [-3.524, 1.308, 11.347], [-4.531, 5.668, 11.347], [-5.538, 3.052, 11.347], [-5.035, 0.872, 9.122], [-6.042, 5.232, 9.122], [-7.049, 2.616, 9.122], [0.0, 0.0, 9.122], [-1.007, 4.36, 9.122], [-2.014, 1.744, 9.122], [-3.021, 6.104, 9.122], [-4.028, 3.488, 9.122], [-3.524, 1.308, 7.002], [-4.531, 5.668, 7.002], [-5.538, 3.052, 7.002], [-6.545, 0.436, 7.002], [-7.552, 4.796, 7.002], [-0.503, 2.18, 7.002], [-1.51, 6.54, 7.002], [-2.517, 3.924, 7.002]]}}, {"contact_thickness": "5 planes", "contact_strains": [0.0303, -0.0243], "area_A2": 56.2, "weight": 0.5, "values": {"electron_barrier_eV": 0.153, "hole_barrier_eV": 1.385, "work_function_of_slab_underside_eV": 4.684, "vacuum_level_change_on_adding_sheet_eV": -0.307, "rigid_work_of_separation_J_per_m2": 4.985, "spacing_between_outer_planes_A": 1.96}, "largest_force_eV_per_A": 0.028, "structure_from_learned_potential": {"cell_A": [[0.0, 6.976, 0.0], [-8.056, 0.0, 0.0], [0.0, 0.0, 32.789]], "symbols": ["Se", "In", "Se", "In", "Se", "Se", "In", "Se", "In", "Se", "Se", "In", "Se", "In", "Se", "Se", "In", "Se", "In", "Se", "Mo", "Mo", "Mo", "Mo", "Mo", "Mo", "Mo", "Mo", "Mo", "Mo", "Mo", "Mo", "Mo", "Mo", "Mo", "Mo", "Mo", "Mo", "Mo", "Mo", "Mo", "Mo", "Mo", "Mo", "Mo", "Mo", "Mo", "Mo", "Mo", "Mo", "Mo", "Mo", "Mo", "Mo", "Mo", "Mo", "Mo", "Mo", "Mo", "Mo"], "positions_A": [[-6.783, 3.825, 25.559], [-6.717, 6.131, 24.246], [-6.646, 5.838, 21.759], [-3.366, 7.429, 18.231], [-7.437, 4.955, 17.618], [-8.604, 7.309, 25.708], [-8.823, 9.6, 24.434], [-9.115, 9.349, 21.898], [-6.951, 8.243, 20.436], [-8.551, 8.411, 17.794], [-2.734, 3.714, 25.789], [-2.654, 6.135, 24.732], [-2.966, 5.668, 22.279], [-0.913, 4.897, 20.385], [-2.721, 4.493, 17.719], [-4.804, 7.276, 25.711], [-4.736, 9.577, 24.424], [-4.956, 9.62, 21.885], [-3.13, 7.94, 21.012], [-5.352, 9.343, 17.805], [-0.004, -0.05, 15.796], [-1.085, 4.378, 15.788], [-2.016, 1.741, 15.751], [-3.064, 6.136, 15.743], [-4.086, 3.475, 15.844], [-5.036, 0.819, 15.776], [-5.968, 5.289, 15.672], [-7.128, 2.68, 16.02], [-6.545, 0.436, 13.584], [-7.552, 4.796, 13.584], [-0.503, 2.18, 13.584], [-1.51, 6.54, 13.584], [-2.517, 3.924, 13.584], [-3.524, 1.308, 13.584], [-4.531, 5.668, 13.584], [-5.538, 3.052, 13.584], [-5.035, 0.872, 11.359], [-6.042, 5.232, 11.359], [-7.049, 2.616, 11.359], [0.0, 0.0, 11.359], [-1.007, 4.36, 11.359], [-2.014, 1.744, 11.359], [-3.021, 6.104, 11.359], [-4.028, 3.488, 11.359], [-3.524, 1.308, 9.12], [-4.531, 5.668, 9.12], [-5.538, 3.052, 9.12], [-6.545, 0.436, 9.12], [-7.552, 4.796, 9.12], [-0.503, 2.18, 9.12], [-1.51, 6.54, 9.12], [-2.517, 3.924, 9.12], [-2.014, 1.744, 7.0], [-3.021, 6.104, 7.0], [-4.028, 3.488, 7.0], [-5.035, 0.872, 7.0], [-6.042, 5.232, 7.0], [-7.049, 2.616, 7.0], [0.0, 0.0, 7.0], [-1.007, 4.36, 7.0]]}, "structure_after_dft": {"cell_A": [[0.0, 6.976, 0.0], [-8.056, 0.0, 0.0], [0.0, 0.0, 32.789]], "symbols": ["Se", "In", "Se", "In", "Se", "Se", "In", "Se", "In", "Se", "Se", "In", "Se", "In", "Se", "Se", "In", "Se", "In", "Se", "Mo", "Mo", "Mo", "Mo", "Mo", "Mo", "Mo", "Mo", "Mo", "Mo", "Mo", "Mo", "Mo", "Mo", "Mo", "Mo", "Mo", "Mo", "Mo", "Mo", "Mo", "Mo", "Mo", "Mo", "Mo", "Mo", "Mo", "Mo", "Mo", "Mo", "Mo", "Mo", "Mo", "Mo", "Mo", "Mo", "Mo", "Mo", "Mo", "Mo"], "positions_A": [[-6.94, 2.924, 25.646], [-6.955, 5.241, 24.344], [-6.711, 5.169, 21.868], [-3.254, 7.534, 18.178], [-7.533, 5.54, 17.755], [-8.959, 6.341, 25.658], [-8.973, 8.705, 24.513], [-8.85, 8.739, 21.965], [-6.778, 7.512, 20.317], [-8.636, 9.086, 17.717], [-2.939, 2.93, 25.667], [-2.93, 5.241, 24.393], [-3.024, 5.137, 21.875], [-0.789, 4.179, 20.408], [-2.83, 4.652, 17.786], [-4.944, 6.392, 25.653], [-4.941, 8.697, 24.428], [-4.93, 9.013, 21.934], [-2.966, 7.593, 20.966], [-5.376, 9.452, 17.765], [-0.02, 0.069, 15.791], [-1.006, 4.309, 15.989], [-2.007, 1.71, 15.71], [-3.051, 6.13, 15.736], [-4.024, 3.509, 15.837], [-4.996, 0.839, 15.767], [-6.07, 5.253, 15.744], [-6.985, 2.565, 15.79], [-6.545, 0.436, 13.593], [-7.552, 4.796, 13.593], [-0.503, 2.18, 13.593], [-1.51, 6.54, 13.593], [-2.517, 3.924, 13.593], [-3.524, 1.308, 13.593], [-4.531, 5.668, 13.593], [-5.538, 3.052, 13.593], [-5.035, 0.872, 11.376], [-6.042, 5.232, 11.376], [-7.049, 2.616, 11.376], [0.0, 0.0, 11.376], [-1.007, 4.36, 11.376], [-2.014, 1.744, 11.376], [-3.021, 6.104, 11.376], [-4.028, 3.488, 11.376], [-3.524, 1.308, 9.144], [-4.531, 5.668, 9.144], [-5.538, 3.052, 9.144], [-6.545, 0.436, 9.144], [-7.552, 4.796, 9.144], [-0.503, 2.18, 9.144], [-1.51, 6.54, 9.144], [-2.517, 3.924, 9.144], [-2.014, 1.744, 7.029], [-3.021, 6.104, 7.029], [-4.028, 3.488, 7.029], [-5.035, 0.872, 7.029], [-6.042, 5.232, 7.029], [-7.049, 2.616, 7.029], [0.0, 0.0, 7.029], [-1.007, 4.36, 7.029]]}}], "notes_on_the_results": {"notes": ["the sheet is polar, so its ionisation energy and affinity are those of the side that faces the contact; on the free sheet's far side the vacuum level differs from that side's by −1.36 eV, in r²SCAN", "in the slab's own method the sheet's conduction edge lies at +0.04 eV from the Fermi level, so with 0.1 eV of smearing electrons enter that band and hold the Fermi level there; the electron barrier uses HSE06's edge with its spin–orbit shift, which lies at +0.13 eV from that one", "a bond in the sheet has changed by over 10%, so the barriers only say where the free sheet's edges would lie"]}, "run_times": ["starting structure from the learned potential PET-MAD, 2 runs (52 to 60 atoms): 58 to 80 s each on 16 vCPUs (AMD EPYC).", "r²SCAN+rVV10 relaxation in our DFT code, 2 runs (52 to 60 atoms): 1,450 to 1,655 s each on 16 vCPUs (Intel Xeon).", "r²SCAN+rVV10 single point in our DFT code, 2 runs (52 to 60 atoms): 176 to 248 s each on 16 vCPUs (AMD EPYC, Intel Xeon).", "r²SCAN+rVV10 single points on the whole and its two parts in our DFT code, 2 runs (52 to 60 atoms): 95 to 179 s each on 16 vCPUs (AMD EPYC)."]}